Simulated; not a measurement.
{"formula": "La3GaN", "space_group": "Imma", "property": "electric field gradients and quadrupole couplings", "method": {"name": "r²SCAN+rVV10", "program": "dft", "known_error": "In our tests on 74 crystals, 83 quadrupole couplings of various elements lay typically 10% from the measured ones, and within 25% four times in five, though small ones can be far off."}, "notes": ["The gradients are for atoms at rest. Vzz is the tensor's principal value of largest size. A coupling is the size of eQVzz/h, for the isotope's tabulated quadrupole moment Q (Stone, IAEA, INDC(NDS)-0833, 2021). A site's number counts its element's sites in the structure's order."], "caution": "Some of these results are doubtful; see the notes after them.", "values": {"sites": {"La1": {"Vzz_1e21_V_per_m2": -27.4, "asymmetry": 0.03, "isotope": "139La", "quadrupole_coupling_size_MHz": 137, "highest_NQR_line_MHz": 29.3}, "La2": {"Vzz_1e21_V_per_m2": -27.9, "asymmetry": 0.02, "isotope": "139La", "quadrupole_coupling_size_MHz": 139, "highest_NQR_line_MHz": 29.7}, "Ga": {"Vzz_1e21_V_per_m2": 0.22, "asymmetry": 0.86, "Vzz_axis": "along c (towards a neighbouring La)", "isotope": "69Ga", "quadrupole_coupling_size_MHz": 0.914, "highest_NQR_line_MHz": 0.51}, "N": {"Vzz_1e21_V_per_m2": -0.09, "asymmetry": 0.04, "isotope": "14N", "quadrupole_coupling_size_MHz": 0.045, "highest_NQR_line_MHz": 0.034}}}, "structure": {"cell": {"a": 7.146, "b": 10.076, "c": 7.124}, "sites": [["La", "4e", 0, 0.25, 0.0313], ["La", "8g", 0.25, 0.516, 0.25], ["Ga", "4e", 0, 0.25, 0.5019], ["N", "4a", 0, 0, 0]], "relaxed_in": "r²SCAN+rVV10", "starting_structure": "a guess, made by putting other elements into another crystal's structure, and relaxing or resizing it with learned potentials"}, "ground_state": {"method": "r²SCAN+rVV10", "program": "dft", "energy_above_hull_meV_per_atom": 0, "magnetic_order": "none"}, "notes_on_the_results": {"notes": ["At Ga, a coarser mesh of k-points changes the gradient by 9%.", "By Löwdin's projections, Ga's p orbital along the axis of Vzz holds 0.81 electrons, and the two across it 0.82 each on average. These counts move charge from anions to cations, so they compare only between sites with like neighbours, and to about 0.03 electron. In our tests an imbalance of under 0.2 electron followed the gradient poorly.", "At La1, La2 and N, a coarser mesh of k-points may change the gradient by up to a quarter, or by 0.04 × 10²¹ V/m² where it is small.", "Where the asymmetry is near 1, Vzz's sign and axis say little.", "The remaining notes are on the crystal's structure and ground state.", "The crystal's relaxation moved far from the starting structure.", "The crystal's relaxation began in space group Pnma with 20 atoms in the primitive cell, and ended within 0.03 Å of the higher symmetry of space group Imma.", "An estimate puts this formula's other structure higher. It rests on a stored DFT result in the DFT code's r²SCAN, shifted by a fit to the scale of the DFT code's r²SCAN+rVV10. Only the shift depends on a structure that a learned potential relaxed."]}, "run_times": {"this_property": ["r²SCAN+rVV10 single point with electric field gradients, 2 runs (10 atoms): 17 s (9×9×9 k-mesh) and 40 s (1,536 k-points) on 16 vCPUs (Intel Xeon).", "r²SCAN+rVV10 single point (10 atoms, 7×7×7 k-mesh): 15 s on 16 vCPUs (Intel Xeon).", "Together these used 19 vCPU-minutes."]}}